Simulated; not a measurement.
{"film": "amorphous Ga₂O₃", "defect": "a proton", "series": "Protons in whole cells of amorphous In–Ga–Zn oxides, from film to film", "method": "Plane-wave PAW DFT in our DFT code, at the one k-point (¼, ¼, ¼) and at the film's own fixed lattice. r²SCAN found the structures, with the middle of a smooth cutoff at 330 eV in the searches and then at 540 eV. HSE06, DD-PBE0 and HISS are single points at those structures, at 510 eV. DD-PBE0 has 1/ε∞ = 0.307 of exact exchange, by the film's calculated ε∞, and HISS is a double range-separated hybrid. An even number of electrons was relaxed without spin, and then tested for a lower magnetic state in r²SCAN, but not in the hybrids. \"HSE06, relaxed\" has each structure converged again in HSE06. The search alone was at the k-point (½, ½, ½). A site is named by the metals about its O in the perfect film. The proton was relaxed from three starts on every O, and from more on the lower ones, with no anneal of the film. The hydride was relaxed in holes throughout the cell, and again about the lowest. A minimum or a hop wasn't kept if its atoms that move over 0.5 Å are 20 or more, and form a chain across the cell, and so join their own images. A glass can relax for good when it's disturbed. So at low or limiting minima the defect was undone and the film relaxed, and any gain of over 0.05 eV was added back there, and at each minimum that is nearer to that film than to the first. That test can miss a gain, so a low site may still owe some of its depth to one. It can also find a gain that a form hadn't taken, which puts that form too high. H⁻ was also searched at a few single sites of the same cell, at (¼, ¼, ¼) and with its hops. The lowest of those forms count too where, after tests for a chain and for a gain, they lie clearly under the others in r²SCAN or in a hybrid's single point. At −1, H was also searched throughout the cell as a hydroxyl beside two electrons that metals trap, mostly by drawing two metals together as the O between them made way. That search was at (¼, ¼, ¼), and passed over any form whose undoing left the glass itself lower. Each such form has its own correction for images. It had no hops, so how fast it arises is unknown. The table's energies are r²SCAN single points at 540 eV on the search's structures. An O's lowest minimum may also be one that the search for hops came upon, and the low sites were searched hardest. The cell's lowest were relaxed again at 540 eV. A linear fit of ours, of the hybrids' energies to interatomic distances, then picked any further minima of charge +1 that a hybrid might put under the lowest, and up to three of those were converged too. One was passed over if it lay in another relaxed film, or if its own or a neighbour's undoing showed a gain in r²SCAN, or by that fit one of over half its depth in a hybrid. No value is the fit's. A formation energy has the Fermi level at the same method's conduction edge, with the atoms at rest, counts O from ½O₂ and H from ½H₂, and has Kumagai and Oba's correction for a charge's images, as the mean over the cell's converged structures at that charge. The level is the Fermi level at which the lowest forms that were found at the two charges tie, wherever they lie in the cell. It's counted from that edge, so one in the gap is negative. Lengths, charges and harmonic wavenumbers are r²SCAN's. In, Ga and Zn count as bonded to O within 2.65, 2.35 and 2.5 Å, and to H within 2.45, 2.2 and 2.25. A bond to O is broken or made if it passes that by 0.15 Å on both sides.", "film's_making": "The film is modelled by 8 cubic, periodic and stoichiometric cells of 180 atoms, with no surface and no hydrogen of their own. A learned potential cooled each from a melt, at 10 K/ps from 1,900 to 700 K, at no pressure. r²SCAN relaxed the cells to zero pressure, though a cube keeps a shear stress of about 1 GPa, and aged them: it put a vacancy (neutral, and +2) or a proton at each O, or a hydride beside each metal atom, relaxed, undid that and relaxed again, and kept any form that was over 0.04 eV lower with no O–O or metal–metal bond. A wider search can still find lower ones. A sputtered or ALD film isn't made so, and its structure may differ.", "known_errors": "In six cells of different compositions, r²SCAN's search for the proton went on with more starts at every O and about 70% more hops, which lowered the lowest site in one, by 0.06 eV. An anneal by a learned potential, of 32 ps at up to 900 K, then led to a deeper site in two, by 0.12 and 0.18 eV (9 and 15% of the long-range barrier), or in all six, by up to 0.5, if changes that span the cell count. None of those cells was of lowered density. Some of a site's depth in a hybrid may be a gain of the film's that r²SCAN lacks. The remaining tests were of defects at single sites in such films. Forms in five compositions were relaxed again in cells eight times as large, in r²SCAN at the lower cutoff and with no new search. Some bare vacancies then gave their electrons to the band, and fell by 0.4 to 1.5 eV (30% of r²SCAN's gap or more), so the small cell can hold forms that a film wouldn't. They were all three neutral ones whose filled level lay within 0.3 eV of the conduction edge, three of 13 from there to 0.7, and seven of nine at +1 within 0.6, but none of 13 deeper forms. With electrons kept at the defect, 39 levels moved by 0.05 eV (root mean square; 4% of that gap), and 81 formation energies by 0.06, but 20 others, in which more than five atoms move over 0.5 Å, by 0.18 (15%). At the same structures, 16 r²SCAN levels differed in VASP by 0.04 eV, and 40 formation energies by 0.07 (root mean squares; 3 and 5% of the gap). From each method's conduction edge, 29 levels lay on average 0.57 eV higher in r²SCAN than in the RPA with G₀W₀'s edge, and 0.40 higher in HSE06 (19 and 14% of G₀W₀'s gap). DD-PBE0's and HISS's differed from the RPA's by 2 and 5% of it (root mean squares), though their gaps are 17% wider. Those tests were made before the hydroxyl was searched at −1. With about twice the starts its energy stayed within 0.05 eV at 17 of 24 sites, fell at six, by up to 0.3 eV (about 25% of r²SCAN's gap), and rose at one, by 0.4. A site then also starts from the whole cell's other minima, which lowered about one in eight, by a median of 0.3 eV and up to 1.2. Others may be missed by as much. In cells eight times as large, 20 forms with two electrons trapped beside one H were relaxed again too. Five of the nine whose filled level lay over r²SCAN's conduction edge or within 0.3 eV of it gave them to the band, but none of 11 deeper ones. With their electrons kept, their levels moved by 0.05 eV (root mean square; 3% of r²SCAN's gap). With the hydroxyl, 13 r²SCAN levels differed in VASP by 0.02 eV (2% of the gap), and 11 lay on average 0.57 eV over the RPA's, HSE06's 0.36 over, DD-PBE0's 0.04 under and HISS's 0.06 over (19, 12, 1 and 2% of G₀W₀'s gap). The correction for images puts its whole charge at the H, which by a model of two point charges lowers its level by about 0.02 eV.", "lab_check": "We found no measured thermodynamic level or formation energy of this defect in an amorphous film, so those and their trends with composition are unchecked. r²SCAN and HSE06 make H a shallow donor in crystalline ZnO, In₂O₃ and β-Ga₂O₃, as H or muonium is observed to be, while DD-PBE0 and HISS put its (+1/−1) level 0.3 eV under β-Ga₂O₃'s conduction edge. In dense amorphous InGaZnO₄ each method makes the lowest H⁺ stabler than the lowest H⁻ up to the conduction edge, in all eight cells, and in HSE06 no neutral atom was stable at any of 58 sites, as measured carriers and muons imply. A hydroxyl beside two trapped electrons, which was searched after that check, is stabler than the cell's lowest H⁺ at the edge in one of them in DD-PBE0 and HISS, and in none in r²SCAN or HSE06. With no bar set, H⁻'s filled level there (at the 50 or so sites where it stood out from the valence band) was on average 27% shallower in HSE06 than a measured state that grows with H but may be OH's, and 3 to 6% deeper in HISS and DD-PBE0. Five of hydrogen's harmonic wavenumbers in crystalline ZnO and In₂O₃ were 5.3% from measured ones in r²SCAN (root mean square, with the stretches' anharmonicity taken out), which just misses our bar of 5%. HSE06's gap of amorphous InGaZnO₄ is 21% under measured ones, and DD-PBE0's and HISS's are 8 to 9% over.", "cell": {"name": "cell 4", "atoms": "Ga72 O108", "side_Å": 12.82, "film's_density_g/cm³": 5.26, "defects_per_cm³": "5e+20"}, "table_in_r²SCAN": {"columns": "the O and its metals; and at its lowest minimum, H's distances to that O and to the next in Å, the furthest move of an atom of the film in Å, and the energy. Energies are in eV, over the table's lowest.", "rows": ["72 Ga3 0.975 1.86 1.1 0.51", "73 Ga3 0.975 2.24 0.8 1.15", "74 Ga3 0.998 1.59 0.4 1.17", "75 Ga4 1.000 1.82 1.2 1.03", "76 Ga3 1.028 1.68 0.3 1.09", "77 Ga3 0.974 2.35 0.4 1.02", "78 Ga3 1.023 1.59 0.3 0.62", "79 Ga2 1.005 1.73 0.4 0.44", "80 Ga3 0.993 1.71 0.3 0.91", "81 Ga3 0.991 1.83 0.3 1.01", "83 Ga3 0.977 2.55 0.2 1.55", "84 Ga4 0.986 1.72 0.7 0.12", "85 Ga3 0.989 1.58 0.5 0.92", "86 Ga3 0.987 1.89 1.5 0.24", "87 Ga4 1.017 1.46 0.6 1.84", "88 Ga3 0.970 1.80 0.8 0.32", "90 Ga3 0.983 2.16 0.3 0.99", "91 Ga3 0.978 2.12 0.2 0.60", "92 Ga3 1.003 1.71 0.3 0.09", "93 Ga4 1.022 1.54 0.4 1.20", "94 Ga3 0.973 2.04 0.3 1.41", "95 Ga3 0.990 1.65 0.9 0.72", "96 Ga3 0.978 1.97 0.3 0.85", "97 Ga3 0.970 2.42 0.3 0.61", "98 Ga3 1.004 1.62 0.8 0.69", "99 Ga4 1.020 1.43 2.0 0.50", "100 Ga3 0.969 1.98 0.6 0.17", "101 Ga3 0.981 2.01 0.9 0.76", "102 Ga3 0.975 1.93 0.9 0.64", "103 Ga3 0.990 1.72 0.3 0.52", "104 Ga3 0.979 2.09 0.2 1.57", "105 Ga3 0.980 2.10 0.3 1.32", "106 Ga3 0.981 1.91 0.2 1.19", "107 Ga3 1.035 1.54 0.5 0.86", "108 Ga3 0.982 1.84 0.4 0.59", "109 Ga3 0.967 2.71 1.6 0.28", "110 Ga4 0.974 2.15 1.8 0.46", "111 Ga3 0.987 2.01 0.4 1.41", "112 Ga3 0.970 2.61 0.5 0.13", "113 Ga3 0.969 2.17 1.1 0.16", "114 Ga3 0.974 2.09 0.3 0.44", "115 Ga3 0.970 2.35 1.3 0.21", "116 Ga3 0.968 2.42 0.8 0.54", "117 Ga4 0.998 1.69 0.5 1.35", "118 Ga3 1.003 1.53 0.3 1.14", "119 Ga2 1.006 1.57 0.6 0.07", "120 Ga3 0.991 1.67 0.4 1.63", "121 Ga3 1.008 1.72 0.3 1.46", "122 Ga3 1.001 1.66 0.5 0.87", "123 Ga3 0.971 2.01 0.3 0.28", "124 Ga3 0.977 2.20 0.2 0.87", "125 Ga3 0.977 2.01 0.5 0.43", "126 Ga3 1.018 1.70 0.3 0.92", "127 Ga3 0.974 1.95 0.7 0.55", "128 Ga3 1.005 1.71 0.6 1.07", "129 Ga3 0.988 1.74 0.7 0.00", "130 Ga3 1.004 1.56 0.5 0.94", "131 Ga3 0.967 2.03 2.4 0.20", "132 Ga3 1.006 1.57 0.8 0.10", "133 Ga3 0.976 2.33 0.7 0.81", "134 Ga3 1.006 1.67 0.4 0.12", "135 Ga3 0.971 2.34 0.4 0.54", "136 Ga3 0.983 1.89 0.9 0.51", "137 Ga4 1.033 1.43 0.9 0.77", "138 Ga3 0.973 2.48 0.4 0.63", "139 Ga3 1.013 1.50 1.0 1.28", "140 Ga3 0.971 2.45 1.2 0.39", "141 Ga3 0.978 2.16 0.4 1.19", "142 Ga3 0.985 1.93 0.5 1.12", "143 Ga3 0.976 2.25 0.4 0.80", "144 Ga3 0.990 1.68 0.6 0.05", "145 Ga3 0.973 1.74 0.3 0.69", "146 Ga3 0.967 2.25 0.6 0.42", "147 Ga3 0.974 2.38 0.2 0.79", "148 Ga3 0.985 1.67 1.7 0.28", "149 Ga3 0.970 2.59 0.4 0.99", "150 Ga3 0.987 1.92 0.8 1.11", "151 Ga3 0.978 2.30 0.3 0.62", "152 Ga3 0.972 1.93 0.4 0.03", "153 Ga3 0.971 2.52 0.6 0.79", "154 Ga3 0.999 1.69 1.1 0.60", "155 Ga3 1.002 1.68 0.6 0.20", "156 Ga3 0.996 1.66 0.7 0.57", "157 Ga3 1.006 1.60 0.2 0.97", "158 Ga3 0.969 2.24 0.2 1.25", "159 Ga3 0.993 1.89 0.5 0.81", "160 Ga3 0.978 2.00 0.2 1.13", "161 Ga3 0.971 2.33 0.7 0.71", "162 Ga3 0.989 1.95 1.1 0.29", "163 Ga3 0.976 2.42 0.3 1.22", "164 Ga3 0.985 1.85 1.8 0.34", "166 Ga3 1.028 1.53 0.5 0.35", "167 Ga3 0.975 2.05 1.0 0.56", "168 Ga3 0.973 1.99 0.4 0.57", "169 Ga3 1.029 1.55 1.2 0.80", "170 Ga3 0.970 2.09 1.1 0.43", "171 Ga3 1.010 1.71 0.4 1.46", "172 Ga3 1.015 1.55 0.9 0.92", "173 Ga4 0.985 1.86 0.9 1.05", "174 Ga3 1.065 1.34 0.8 0.49", "175 Ga3 0.986 1.84 0.8 0.65", "176 Ga3 0.993 1.87 1.1 0.67", "177 Ga3 1.023 1.53 0.5 0.57", "178 Ga3 1.001 1.59 0.4 0.60", "179 Ga3 0.972 2.04 1.0 0.16"], "mean_eV": 0.72, "standard_deviation_eV": 0.41, "mean_by_metals_eV": {"Ga3": "0.71 at 94 sites", "Ga4": "0.92 at 9 sites"}}, "O_on_which_no_minimum_was_kept": {"Ga3": 3}, "cell's_gap_eV": {"r²SCAN": 2.46, "HSE06": 3.62, "DD-PBE0": 4.93, "HISS": 4.68, "HSE06, relaxed": 3.64}, "lowest_at_charge_+1": [{"site": "O 129 (Ga3)", "its_metals_in_the_perfect_film_(and_how_many_O_each_has)": "Ga at 1.87 Å (5 O), Ga at 1.91 Å (5 O), Ga at 1.93 Å (5 O)", "hydrogen_is": "a hydroxyl", "hydrogen": [{"nearest_O_Å": 0.988, "next_O_Å": 1.74, "between_those_O_Å": 2.71, "nearest_O's_metals": "Ga at 1.89 Å (5 O), Ga at 1.98 Å (5 O)", "Bader_charge_e": 0.63}], "H's_wavenumbers_cm⁻¹": [3234, 1129, 897], "film's_change": {"furthest_move": "Ga by 0.73 Å", "move_over_0.5_Å": "1 Ga", "bonds_broken": "2 Ga–O", "bonds_made": "1 Ga–O"}, "atoms_within_3.5_Å_xyz": "H 0.00 0.00 0.00; O 0.96 0.10 -0.19; O -1.54 -0.43 0.70; Ga -0.47 -1.65 1.66; Ga 1.74 1.53 0.76; O -1.44 1.71 -1.28; Ga 2.10 -1.53 -0.30; O 0.06 2.37 1.31; O 1.38 -1.75 1.63; Ga -1.83 0.07 -2.07; O -0.70 -1.33 -2.46; O -1.08 -2.88 0.06; Ga -2.51 2.10 0.19; O 2.33 -1.03 -2.16; O -1.00 -0.58 3.17; Ga -2.85 -1.81 0.15; O 3.22 1.24 -0.44; O 2.27 0.98 2.45; Ga -0.30 -3.01 -1.73", "formation_energy_eV": {"r²SCAN": -0.22, "HSE06": -0.07, "DD-PBE0": 0.39, "HISS": 0.12, "HSE06, relaxed": -0.05}}, {"site": "O 152 (Ga3)", "its_metals_in_the_perfect_film_(and_how_many_O_each_has)": "Ga at 1.84 Å (4 O), Ga at 1.92 Å (5 O), Ga at 2.15 Å (5 O)", "hydrogen_is": "a hydroxyl", "hydrogen": [{"nearest_O_Å": 0.972, "next_O_Å": 1.93, "between_those_O_Å": 2.83, "nearest_O's_metals": "Ga at 1.92 Å (4 O), Ga at 2.00 Å (6 O)", "Bader_charge_e": 0.61}], "H's_wavenumbers_cm⁻¹": [3602, 987, 696], "film's_change": {"furthest_move": "O by 0.40 Å", "bonds_broken": "1 Ga–O"}, "atoms_within_3.5_Å_xyz": "H 0.00 0.00 0.00; O -0.03 0.85 -0.47; O 0.61 -1.15 1.42; O -0.67 -1.97 -1.03; Ga 1.08 2.10 0.47; Ga -0.59 -2.42 0.79; Ga -1.74 1.57 -1.21; Ga 0.41 0.29 2.62; O 2.59 1.11 0.50; O -2.87 -0.08 -0.16; O 0.20 2.04 2.13; Ga 0.60 -1.76 -2.33; O 2.16 -1.60 -1.33; O -1.71 0.22 2.51; Ga -2.47 -1.39 -1.32; Ga 3.08 -0.01 -0.91; O 0.04 -0.31 -3.30; O -2.30 2.40 0.47; O -0.40 2.51 -2.25; Ga 0.85 1.36 -3.03", "formation_energy_eV": {"r²SCAN": -0.19, "HSE06": 0.04, "DD-PBE0": 0.55, "HISS": 0.37, "HSE06, relaxed": 0.06}}], "lowest_H⁻_at_charge_−1,_from_176_starts": [{"hydrogen_is": "H on metal", "hydrogen": [{"nearest_O_Å": 2.495, "its_metals": "Ga at 1.58 Å (3 O), Ga at 2.06 Å (5 O)", "Bader_charge_e": -0.43}], "H's_wavenumbers_cm⁻¹": [1861, 920, 638], "film's_change": {"furthest_move": "Ga by 0.86 Å", "move_over_0.5_Å": "3 Ga and 1 O", "bonds_broken": "4 Ga–O", "bonds_made": "3 Ga–O"}, "atoms_within_3.5_Å_xyz": "H 0.00 0.00 0.00; Ga -1.48 -0.50 0.27; Ga 0.70 -1.87 -0.54; O 0.05 1.19 2.20; O -0.85 -1.68 -1.69; O 1.31 2.18 -0.44; O -1.00 -2.34 0.64; O 1.94 -0.87 -1.56; Ga 2.39 0.88 -1.16; Ga 1.57 1.89 1.41; O 2.65 0.49 0.89; O -2.35 0.30 1.69; O -2.89 0.06 -0.90; O 1.66 -2.32 1.11; O -1.00 0.69 -2.91", "formation_energy_eV": {"r²SCAN": -0.04, "HSE06": -0.21, "DD-PBE0": -0.72, "HISS": -0.57, "HSE06, relaxed": -0.23}}, {"hydrogen_is": "H on metal", "hydrogen": [{"nearest_O_Å": 2.404, "its_metals": "Ga at 1.57 Å (3 O), Ga at 2.17 Å (4 O)", "Bader_charge_e": -0.47}], "H's_wavenumbers_cm⁻¹": [1917, 927, 651], "film's_change": {"furthest_move": "O by 2.42 Å", "move_over_0.5_Å": "2 O and 4 Ga", "bonds_broken": "5 Ga–O", "bonds_made": "4 Ga–O"}, "atoms_within_3.5_Å_xyz": "H 0.00 0.00 0.00; Ga -0.46 0.37 -1.45; Ga -0.85 0.74 1.85; O -0.01 -0.90 2.23; Ga 2.30 -0.65 -0.58; O 1.37 0.00 -2.09; O -2.21 1.02 0.68; Ga 0.17 -2.35 1.09; O 1.29 -2.27 -0.37; O 0.19 2.22 1.57; O -1.26 -1.12 -2.24; O -0.78 2.22 -1.54; O 2.83 0.59 0.61; O -1.40 -2.84 0.24; Ga -0.16 3.17 -0.10; Ga 2.08 2.18 1.38; O 1.69 2.94 -0.33", "formation_energy_eV": {"r²SCAN": 0.09, "HSE06": -0.21, "DD-PBE0": -0.82, "HISS": -0.82, "HSE06, relaxed": -0.23}, "notes": ["It came from the search at a single site, whose runs are in that one's record.", "The film doesn't go back once this form is undone, but in r²SCAN stays 0.29 eV over where it began, which could hide a gain of its own."]}, {"hydrogen_is": "H on metal", "hydrogen": [{"nearest_O_Å": 2.554, "its_metals": "Ga at 1.62 Å (4 O)", "Bader_charge_e": -0.47}], "H's_wavenumbers_cm⁻¹": [1644, 876, 627], "film's_change": {"furthest_move": "O by 0.74 Å", "move_over_0.5_Å": "1 O and 1 Ga", "bonds_broken": "1 Ga–O"}, "atoms_within_3.5_Å_xyz": "H 0.00 0.00 0.00; Ga -0.94 -1.00 -0.86; Ga 0.83 -0.38 2.05; O -2.55 -0.15 -0.07; O 0.63 -2.20 -1.19; O -0.68 0.79 2.43; O 1.90 1.14 1.57; O 2.50 0.16 -1.15; Ga -1.19 2.15 1.27; O -0.26 -1.97 2.11; O 2.17 -1.57 1.19; O -1.33 2.56 -0.55; O -1.74 -0.53 -2.51; Ga 2.68 1.62 -0.05; O -1.77 -2.77 -0.64; Ga -0.01 2.83 -1.80; O 0.40 1.51 -3.02; O 1.57 2.94 -0.81; Ga 3.21 -1.32 -0.27", "formation_energy_eV": {"r²SCAN": 0.32, "HSE06": 0.12, "DD-PBE0": -0.43, "HISS": -0.3, "HSE06, relaxed": 0.1}}], "level_(+1/−1)_with_H⁻_alone_at_−1,_from_the_conduction_edge_eV": {"r²SCAN": 0.09, "HSE06": -0.07, "DD-PBE0": -0.61, "HISS": -0.47, "HSE06, relaxed": -0.09}, "methods_agree_on_its_sign": false, "lowest_hydroxyls_beside_two_trapped_electrons_at_charge_−1,_from_340_starts": [{"hydrogen_is": "a hydroxyl", "hydrogen": [{"nearest_O_Å": 1.003, "next_O_Å": 1.61, "between_those_O_Å": 2.58, "nearest_O's_metals": "Ga at 1.85 Å (5 O), Ga at 2.01 Å (6 O)", "Bader_charge_e": 0.64}], "trapped_electrons": {"of_the_highest_filled_level": "Ga with 3 O has 23% (and gains 0.66 e), Ga with 4 O has 20% (and gains 0.57 e)", "closest_of_those_metals": "Ga–Ga at 2.41 Å, against 3.12 in the perfect film"}, "H's_wavenumbers_cm⁻¹": [2926, 1233, 886], "film's_change": {"furthest_move": "O by 2.02 Å", "move_over_0.5_Å": "4 O and 5 Ga", "bonds_broken": "11 Ga–O", "bonds_made": "8 Ga–O"}, "atoms_within_3.5_Å_xyz": "H 0.00 0.00 0.00; O -0.29 -0.91 0.31; O 0.91 1.22 -0.54; Ga 2.10 0.02 -1.11; Ga -2.03 -1.50 0.17; Ga 0.37 -2.62 -0.51; O 2.48 -0.43 0.98; O 1.65 -1.71 -1.57; O -1.22 -2.50 -1.67; O -1.38 -0.16 -2.95; Ga 0.76 2.94 -1.20; Ga -2.06 0.97 2.36; Ga 2.33 0.89 2.23; O -2.94 -0.57 1.52; O -0.74 2.42 -2.28; Ga -0.43 -0.49 3.35; O -2.55 2.16 0.99", "formation_energy_eV": {"r²SCAN": 0.02, "HSE06": -0.23, "DD-PBE0": -0.73, "HISS": -0.61, "HSE06, relaxed": -0.25}, "notes": ["The film doesn't go back once this form is undone, but in r²SCAN stays 1.25 eV over where it began, which could hide a gain of its own."]}, {"hydrogen_is": "a hydroxyl", "hydrogen": [{"nearest_O_Å": 0.968, "next_O_Å": 2.21, "between_those_O_Å": 3.01, "nearest_O's_metals": "Ga at 1.91 Å (5 O), Ga at 1.98 Å (6 O)", "Bader_charge_e": 0.59}], "trapped_electrons": {"of_the_highest_filled_level": "Ga with 3 O has 19% (and gains 0.63 e), Ga with 3 O has 19% (and gains 0.62 e)", "closest_of_those_metals": "Ga–Ga at 2.41 Å, against 4.20 in the perfect film"}, "H's_wavenumbers_cm⁻¹": [3687, 927, 687], "film's_change": {"furthest_move": "O by 1.56 Å", "move_over_0.5_Å": "2 O and 2 Ga", "bonds_broken": "2 Ga–O", "bonds_made": "1 Ga–O"}, "atoms_within_3.5_Å_xyz": "H 0.00 0.00 0.00; O 0.62 0.51 0.54; O -2.10 0.10 -0.69; Ga 2.12 0.99 -0.53; O 2.26 -0.83 -0.94; Ga 0.06 2.22 1.38; O 0.35 -2.68 -0.73; Ga -2.56 0.03 1.21; Ga -1.69 1.69 -1.54; O 1.18 1.65 -2.01; O -1.88 -1.73 1.39; O -1.56 1.36 2.06; O -0.77 2.81 -0.29; Ga 1.93 -2.17 0.46; O 1.01 -1.79 2.16; Ga -1.33 -2.85 0.00; O 1.41 1.58 2.65; Ga 1.32 -0.23 3.12; O 1.76 2.91 0.17", "formation_energy_eV": {"r²SCAN": 0.09, "HSE06": -0.03, "DD-PBE0": -0.49, "HISS": -0.23, "HSE06, relaxed": -0.05}}, {"hydrogen_is": "a hydroxyl", "hydrogen": [{"nearest_O_Å": 0.978, "next_O_Å": 1.97, "between_those_O_Å": 2.79, "nearest_O's_metals": "Ga at 1.91 Å (4 O), Ga at 2.00 Å (5 O)", "Bader_charge_e": 0.64}], "trapped_electrons": {"of_the_highest_filled_level": "Ga with 3 O has 23% (and gains 0.71 e), Ga with 3 O has 17% (and gains 0.54 e)", "closest_of_those_metals": "Ga–Ga at 2.46 Å, against 3.16 in the perfect film"}, "H's_wavenumbers_cm⁻¹": [3490, 939, 700], "film's_change": {"furthest_move": "O by 3.22 Å", "move_over_0.5_Å": "4 O and 3 Ga", "bonds_broken": "8 Ga–O", "bonds_made": "8 Ga–O"}, "atoms_within_3.5_Å_xyz": "H 0.00 0.00 0.00; O 0.01 0.95 -0.23; O -0.58 -1.73 -0.74; O 0.72 -1.15 1.64; Ga 1.12 2.13 0.78; Ga -1.62 1.78 -1.02; O 2.24 -1.46 -0.90; Ga -0.21 -2.70 0.88; Ga 0.33 0.22 2.83; Ga 0.71 -1.85 -2.08; O 0.09 -0.26 -2.97; Ga -2.45 -1.70 -0.54; O 2.71 1.28 0.83; Ga 0.92 1.38 -2.69; O 0.19 2.04 2.42; O -3.18 -0.27 0.24; Ga 3.15 0.09 -0.54; O -2.42 0.48 -2.16; O -2.27 2.31 0.73; O -1.69 0.17 2.88; O -0.30 2.65 -2.02", "formation_energy_eV": {"r²SCAN": 0.2, "HSE06": -0.09, "DD-PBE0": -0.65, "HISS": -0.54, "HSE06, relaxed": -0.11}, "notes": ["The film doesn't go back once this form is undone, but in r²SCAN stays 1.19 eV over where it began, which could hide a gain of its own."]}], "that_level_with_the_lower_of_H⁻_and_a_hydroxyl_beside_two_trapped_electrons_eV": {"r²SCAN": 0.09, "HSE06": -0.08, "DD-PBE0": -0.61, "HISS": -0.47, "HSE06, relaxed": -0.1}, "methods_agree_on_that_one's_sign": false, "notes": ["The defect was undone at 81 minima of charge +1, and the film gained under 0.05 eV at each."], "run_times": ["rough r²SCAN relaxations of a search, in our DFT code, 55 runs (181 atoms): 184 to 907 s each on 8 vCPUs (AMD EPYC).", "rough r²SCAN relaxations of a search, in our DFT code, 29 runs (180 to 181 atoms): 8 to 54 s each on one H200.", "r²SCAN single points at the search's sites, with the search for lower states, in our DFT code, 5 runs (181 atoms): 39 to 99 s each on one H200.", "r²SCAN single points at the search's sites, with the search for lower states, in our DFT code (181 atoms): 23 s on one H100.", "r²SCAN relaxation and single point, in our DFT code, 10 runs (180 to 181 atoms): 11 to 18 s each on one H200.", "single points in HSE06, DD-PBE0, HISS, with the search for lower states, in our DFT code, 22 runs (180 to 181 atoms): 35 to 62 s each on one H200.", "HSE06 relaxation and single point, in our DFT code, 10 runs (180 to 181 atoms): 18 to 27 s each on one H200.", "single points in r²SCAN, HSE06, DD-PBE0, HISS, with the search for lower states, in our DFT code (180 atoms): 122 s on one H200.", "single points in HSE06, with the search for lower states, in our DFT code (180 atoms): 39 s on one H200.", "the whole cell's rough r²SCAN force constants, by finite differences, in our DFT code, 19 runs (181 atoms): 116 to 167 s each on one H200.", "r²SCAN saddle search and single point, in our DFT code, 12 runs (181 atoms): 12 to 20 s each on one H200.", "HSE06 saddle search and single point, in our DFT code, 12 runs (181 atoms): 24 to 81 s each on one H200.", "the molecule H₂ in each method, in our DFT code (2 atoms): 47 s on one H200.", "r²SCAN saddle search and single point, in our DFT code, 7 runs (181 atoms): 205 to 505 s each on 8 vCPUs (AMD EPYC, Intel Xeon).", "single points in HSE06, DD-PBE0, HISS, with the search for lower states, in our DFT code, 10 runs (181 atoms): 36 to 53 s each on one H100.", "HSE06 saddle search and single point, in our DFT code, 7 runs (181 atoms): 27 to 36 s each on one H100.", "the whole cell's rough r²SCAN force constants, by finite differences, in our DFT code, 7 runs (181 atoms): 126 to 171 s each on one H100.", "r²SCAN force constants by finite differences, in our DFT code, 9 runs (181 atoms): 10 to 19 s each on one H200.", "rough r²SCAN relaxations of a search, in our DFT code, 91 runs (180 to 181 atoms): 140 to 2,664 s each on 4 vCPUs (AMD EPYC, Intel Xeon).", "r²SCAN relaxation and single point, in our DFT code, 5 runs (180 to 181 atoms): 151 to 473 s each on 8 vCPUs (AMD EPYC, Intel Xeon).", "HSE06 relaxation and single point, in our DFT code, 3 runs (181 atoms): 23 to 30 s each on one H100.", "r²SCAN force constants by finite differences, in our DFT code, 3 runs (181 atoms): 325 to 1,009 s each on 8 vCPUs (AMD EPYC, Intel Xeon)."]}